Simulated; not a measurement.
{"material": "amorphous Ge₄₀Si₂₈Se₃₂", "family": "selector and phase-change alloys", "design": {"base": "Se", "second": "Si", "second_percent": 28, "third": "Ge", "third_percent": 40, "fourth": null, "fourth_percent": 0}, "nominal_atomic_percent": {"Ge": 40.0, "Se": 32.0, "Si": 28.0}, "method": "One cell of this glass, which learned potentials quenched from the melt and DFT then relaxed. One cell's values scatter about the glass's. The melts were cooled under a load, which was chosen to bring six trial glasses near their measured densities. So fast a quench leaves more disorder than a real glass has, and the composition may really crystallise or unmix. VASP then calculated the cells in r²SCAN+rVV10 at one k-point, without spin. A cell counts as relaxed if no force is over 0.15 eV/Å. A learned potential proposes how the ions follow a strain or a field, and directions in which it slides are pinned. That can leave one cell's modulus a fifth too high. The moduli are Voigt's averages, an upper bound. Neighbours are counted within 0.4 Å of the sum of their covalent radii but not across four-membered rings, and their means are over the atoms. The mean bond length averages each kind of bond's median. The formation energy is from the elements' crystals and molecules, whose runs had their own cutoff and k-meshes, with no correction. The electrons' responses are plain r²SCAN's. The spectrum is of independent electrons on a finer mesh, with the empty bands raised by HSE06's shift. Tauc's line is fitted where α is 100,000 to 400,000 per cm. The index is at 1550 nm, from that spectrum alone. The index leaves out the defects' absorption, below the Tauc gap or under 0.25 eV in r²SCAN. A nearly gapless cell's index can be a fifth from the others'.", "check_against_measurements": {"summary": "Against measurements on chalcogenide films and glasses, this method's mean error, and its root-mean-square error in a change, were: density 3% low and 4% (32 cases, and 1 with no value); Young's modulus 14% low and 20% (32 cases); index 7% high and 11% (18 cases); dielectric constant κ 4% high and 24% (8 cases, and 2 with no value); Tauc gap 22% low and 29% (27 cases). Over amorphous materials of all sorts, they were 1% high and 2% for 50 bond lengths, and 1% high and 13% for 53 coordination numbers. Between like materials the Tauc gap did no better than predicting no change. There were too few cases to judge dielectric constant κ. No formation energy or thermal conductivity was compared.", "properties": {"density": {"bar": "met", "least_change_taken_as_resolved": "10%"}, "Young's modulus": {"bar": "missed, with an error in a change of 20%, against a bar of 13% and 44% for predicting no change", "least_change_taken_as_resolved": "22%"}, "refractive index": {"bar": "missed, with an error in a change of 11%, against a bar of 3.5% and 22% for predicting no change", "least_change_taken_as_resolved": "13%"}, "mean bond length": {"bar": "missed, with an error in a change of 2.7% among films, against a bar of 2% and 22% for predicting no change", "least_change_taken_as_resolved": "4%"}, "mean coordination number": {"bar": "missed, with an error in a change of 13% (15% among films), against a bar of 10% and 69% for predicting no change", "least_change_taken_as_resolved": "17%"}}, "failed": {"Tauc gap, between like materials": "an error in a change of 29%, against a bar of 9% and 24% for predicting no change"}}, "doubts": ["Its gap in r²SCAN is under 0.25 eV on the spectrum's finer mesh, and defect levels often inflate such a cell's ε∞, which here is 12.5."], "atoms_in_the_cell": {"Ge": 40, "Se": 32, "Si": 28}, "density_g_per_cm3": 4.335, "youngs_modulus_gpa": 62.166, "mean_coordination": 3.36, "mean_bond_length_angstrom": 2.41, "formation_energy_ev_per_atom": -0.044, "static_dielectric_constant": 15.959, "refractive_index": 3.689, "tauc_gap_ev": 0.943, "bulk_modulus_gpa": 41.733, "shear_modulus_gpa": 24.832, "electronic_dielectric_constant": 12.481, "hse06_gap_between_levels_at_gamma_ev": 0.677, "failures": [], "structure_from_the_learned_potential": {"cubic_cell_side_angstrom": 13.422, "positions_angstrom": {"Ge": [[3.295, 9.614, 11.263], [10.417, 9.966, 12.216], [2.362, 1.378, 4.657], [13.314, 1.818, 0.494], [8.402, 7.559, 3.413], [7.506, 0.534, 9.266], [10.772, 9.203, 5.713], [8.927, 11.85, 12.627], [7.604, 9.949, 3.669], [10.645, 7.112, 4.418], [1.3, 1.106, 8.378], [5.426, 12.517, 9.996], [9.049, 7.475, 8.887], [5.925, 11.123, 2.255], [1.365, 7.434, 6.0], [12.759, 1.93, 7.16], [3.208, 6.19, 10.693], [4.676, 3.098, 1.769], [13.122, 10.624, 2.066], [3.321, 1.152, 6.9], [9.786, 10.992, 4.231], [11.355, 0.664, 10.816], [13.283, 6.802, 12.979], [9.189, 9.722, 7.597], [3.9, 0.979, 2.78], [13.311, 12.527, 11.39], [13.188, 9.484, 6.038], [3.017, 11.872, 10.417], [8.111, 2.194, 12.558], [0.184, 13.076, 1.783], [2.272, 13.043, 12.427], [0.606, 13.151, 4.216], [12.671, 5.428, 1.6], [9.783, 0.073, 4.832], [4.916, 4.986, 3.438], [11.795, 7.029, 10.689], [2.68, 3.701, 0.39], [2.616, 12.763, 1.43], [5.259, 2.689, 7.45], [0.92, 12.229, 9.171]], "Se": [[10.673, 3.934, 2.62], [4.588, 2.529, 10.792], [7.776, 6.282, 1.508], [7.931, 13.382, 6.783], [0.224, 5.621, 7.32], [10.041, 8.998, 1.012], [2.906, 8.507, 7.69], [10.423, 12.756, 0.829], [6.54, 9.061, 13.099], [6.668, 5.455, 12.012], [2.633, 5.324, 4.21], [9.568, 7.864, 11.355], [6.358, 10.018, 5.723], [10.585, 5.632, 9.092], [5.875, 3.139, 5.026], [5.6, 12.985, 12.481], [9.4, 3.539, 6.051], [7.353, 6.611, 5.376], [12.246, 13.329, 5.879], [12.986, 4.004, 10.812], [2.909, 9.855, 4.003], [3.756, 4.555, 7.603], [7.712, 3.037, 9.023], [7.717, 0.78, 2.707], [9.933, 3.833, 12.646], [10.843, 11.054, 8.862], [12.8, 7.108, 3.303], [10.907, 1.683, 8.64], [6.689, 10.468, 9.613], [3.426, 7.19, 0.969], [4.196, 12.304, 7.005], [6.778, 6.54, 8.532]], "Si": [[13.016, 4.041, 5.801], [11.77, 2.563, 12.195], [10.944, 4.726, 4.856], [2.719, 9.232, 0.174], [3.155, 4.055, 9.729], [10.79, 10.843, 2.094], [0.789, 10.716, 4.212], [13.281, 8.836, 9.936], [9.006, 0.328, 11.237], [5.827, 13.146, 3.504], [5.584, 9.069, 11.051], [1.355, 2.651, 10.267], [6.111, 12.305, 5.748], [12.801, 10.204, 11.81], [6.707, 3.407, 11.03], [1.824, 1.919, 12.432], [7.739, 4.45, 4.781], [3.571, 10.612, 1.914], [7.077, 2.558, 1.351], [0.759, 3.556, 1.922], [1.29, 3.478, 4.21], [12.986, 10.434, 8.226], [2.282, 5.914, 12.883], [5.583, 6.795, 10.469], [6.782, 11.31, 0.068], [8.297, 4.303, 2.469], [0.357, 9.192, 0.25], [2.124, 8.114, 9.781]]}}, "structure_relaxed_by_dft": {"cubic_cell_side_angstrom": 13.355, "positions_angstrom": {"Ge": [[3.277, 9.586, 11.186], [10.35, 9.866, 12.123], [2.42, 1.439, 4.717], [13.192, 1.778, 0.526], [8.43, 7.542, 3.395], [7.475, 0.548, 9.198], [10.732, 9.195, 5.707], [8.879, 11.74, 12.533], [7.609, 9.909, 3.626], [10.636, 7.096, 4.427], [1.34, 1.139, 8.314], [5.425, 12.49, 9.959], [8.986, 7.343, 8.793], [5.899, 11.082, 2.276], [1.364, 7.45, 5.902], [12.752, 1.967, 7.098], [3.147, 6.167, 10.605], [4.707, 3.082, 1.739], [13.08, 10.563, 2.078], [3.435, 1.234, 6.947], [9.762, 11.005, 4.239], [11.33, 0.631, 10.751], [13.183, 6.734, 12.883], [9.093, 9.645, 7.556], [3.92, 0.997, 2.801], [13.26, 12.43, 11.346], [13.124, 9.475, 6.035], [3.001, 11.852, 10.339], [8.021, 2.094, 12.466], [0.223, 13.018, 1.822], [2.289, 12.992, 12.39], [0.69, 13.117, 4.23], [12.622, 5.4, 1.6], [9.755, 0.159, 4.964], [4.958, 5.039, 3.275], [11.729, 6.943, 10.633], [2.694, 3.654, 0.373], [2.642, 12.713, 1.455], [5.198, 2.98, 7.488], [0.898, 12.213, 9.094]], "Se": [[10.694, 3.877, 2.579], [4.503, 2.512, 10.522], [7.875, 6.273, 1.448], [8.009, 12.911, 6.974], [13.306, 5.849, 7.244], [9.992, 8.961, 1.024], [2.925, 8.554, 7.629], [10.403, 12.697, 0.762], [6.439, 9.029, 13.134], [6.59, 5.338, 11.97], [2.664, 5.394, 4.055], [9.502, 7.771, 11.28], [6.305, 9.9, 5.671], [10.441, 5.429, 9.206], [5.787, 3.187, 4.968], [5.553, 13.004, 12.446], [9.386, 3.475, 5.969], [7.358, 6.564, 5.346], [12.229, 13.24, 5.884], [12.877, 3.974, 10.783], [2.937, 9.778, 4.017], [3.201, 4.454, 7.373], [7.854, 2.973, 9.039], [7.764, 0.72, 2.717], [9.818, 3.766, 12.606], [10.742, 11.002, 8.859], [12.749, 7.155, 3.215], [10.912, 1.672, 8.58], [6.714, 10.425, 9.634], [3.446, 7.149, 0.903], [4.134, 12.216, 7.006], [6.605, 6.537, 8.459]], "Si": [[13.01, 4.098, 5.806], [11.671, 2.53, 12.165], [10.939, 4.694, 4.82], [2.707, 9.2, 0.166], [2.975, 4.077, 9.58], [10.746, 10.822, 2.086], [0.826, 10.688, 4.223], [13.198, 8.75, 9.852], [8.959, 0.263, 11.117], [5.828, 13.101, 3.562], [5.569, 9.009, 11.036], [1.3, 2.632, 10.241], [6.049, 12.177, 5.783], [12.726, 10.103, 11.735], [6.621, 3.322, 10.928], [1.746, 1.911, 12.393], [7.693, 4.396, 4.725], [3.543, 10.556, 1.932], [7.084, 2.476, 1.342], [0.769, 3.502, 1.93], [1.347, 3.535, 4.212], [12.896, 10.407, 8.208], [2.244, 5.861, 12.799], [5.529, 6.73, 10.448], [6.731, 11.293, 0.07], [8.287, 4.27, 2.408], [0.351, 9.106, 0.254], [2.114, 8.106, 9.689]]}}, "run_times": ["melt and quench on a learned NEP in LAMMPS, and an anneal on PET-MAD-S 1.6, 6 runs (100 atoms): 973 to 1,011 s each on 4 vCPUs (Intel Xeon).", "r²SCAN+rVV10 relaxation in VASP, 6 runs (100 atoms): 304 to 685 s each on 16 vCPUs (AMD EPYC, Intel Xeon).", "r²SCAN response to a field in VASP, 4 runs (100 atoms): 1,346 to 2,437 s each on 16 vCPUs (AMD EPYC, Intel Xeon).", "r²SCAN+rVV10 force constants in VASP, 4 runs (100 atoms): 460 to 1,010 s each on 16 vCPUs (AMD EPYC, Intel Xeon).", "r²SCAN+rVV10 elastic constants in VASP, 6 runs (100 atoms): 604 to 1,267 s each on 16 vCPUs (AMD EPYC).", "HSE06 levels in VASP, 4 runs (100 atoms): 100 to 171 s each on 16 vCPUs (AMD EPYC, Intel Xeon).", "r²SCAN optical spectrum in VASP, 4 runs (100 atoms): 321 to 481 s each on 16 vCPUs (AMD EPYC, Intel Xeon)."]}